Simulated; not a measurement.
{"property": "XPS core-level shifts at a defect", "host": "zinc-blende GaP", "formula": "GaP", "space_group": "F-43m", "defect": "W on a site of Ga", "symbol": "W_Ga(-1)", "charge": -1, "series": ["Core-level shifts of the host's atoms around a guest on a site of Ga in zinc-blende GaP"], "method": "Every value is calculated by DFT, and not measured, in the plane-wave PAW program VASP 6.6.1. The cell has 216 sites, on a lattice from r²SCAN in our DFT code, with one mean-value k-point, a cutoff of 410 eV, a finer grid for the density than usual and the PAW files Ga_GW, P_GW and W_sv. The Ga that gets a hole has Ga_d_GW instead, whose d shell is in the valence, both with the hole and without, but not in the relaxation or the table of atoms. The start is the lowest state of this charge in an earlier search of many sites, shapes and spins, in r²SCAN and HSE06. Its relaxation is in the meta-GGA r²SCAN, as a closed shell. That state's bonds, charges and core levels are used to choose at most three atoms, within 5.5 Å of the defect. On that structure, r²SCAN, the screened hybrid HSE06 and the GGA PBEsol give each one's binding energy as the difference of two total energies (ΔSCF), without and with a whole core hole. Its electron leaves the cell, the valence electrons relax, and the atoms and the other core electrons are held. The hole has no spin, and there is no spin–orbit coupling. Such an energy holds a constant of the PAW file, so only its shift is given, from a reference in the same supercell. Our own code aligns each cell with the perfect one by its far atoms' core levels, and takes out the potential of a charged defect's images, as Kumagai and Oba's point charges (Phys. Rev. B 89, 195205) in the crystal's calculated static permittivity. Bader charges are from critic2, with the smooth valence density summed in the whole density's basins, so they can differ from all-electron ones. The warm-ups start from neutral atoms' density, which in a charged cell draws a harmless warning from VASP's mixer (BRMIX).", "definitions": "A positive shift is to a higher binding energy. It's that between two peaks of one sample, with one Fermi level, in the limit of few defects. A defect that moves the Fermi level also moves all the peaks together, which isn't counted. A charged defect's own potential is counted, with no screening by free carriers or by a nearby defect of the other sign. The initial-state part is from the Kohn–Sham core level in the ground state, and the screening part is the rest, which is negative where the electrons screen the hole better than at the reference. The final state is the one that an SCF with a closed shell reached, and there are no satellites, widths or intensities. Few atoms lie beside a dilute defect, so a shift doesn't show that its peak could be seen. A small v is a vacancy.", "lab_check": "This method missed its lab check, whose mark was a mean miss of 25%. On 36 shifts of a host's atom with one or two known bonds changed, r²SCAN's mean miss was 0.63 eV, or 56% of the measured shifts' mean size (59% in HSE06 and 52% in PBEsol). Of the 34 that were measured at 0.3 eV or more, it gave 33 the right sign and 1 almost no shift, but it gave the smaller shift of Si–H in silicon the wrong sign. All are lines of O, C, Si, Ge or As, so no metal's line was checked, and none was measured at a lone defect in a bulk crystal. They are of the same bond at a surface, at an interface or in a film, where its strain, screening and charge differ. Our shift was too large in 13 of the 14 where our defect was charged (mostly O–H), and too small in 15 of the 22 where it was neutral. On 6 shifts between two forms of a guest, mostly in heavily doped or implanted samples, r²SCAN's mean miss was 2.55 eV (89%), with every sign right. Most of that miss is from two shifts in SiO₂ between forms of opposite charge, which it made about 2.5 times too large.", "known_error": "In our tests in r²SCAN, a cell about twice as large moved 35 shifts at 16 charged defects by a mean 0.02 eV (1.5% of their mean size) and at most 0.08, and 12 shifts at 6 neutral ones by a mean 0.04 eV (6%) and at most 0.15, at a deep defect in silicon. A cutoff of 600 eV with harder PAW files for the light elements moved 20 shifts by a mean 0.01 eV (0.7%). Like atoms' core levels in the perfect cells differ by up to 0.04 eV, and mostly by under 0.01, so a shift of under 0.1 eV means little. Searching 47 defects again, with three times the random moves, found a state that was over 0.1 eV lower at 5 of their 154 stable charges (3%), all in oxides.", "notes": ["W's own line isn't given, as this defect is the reference for W's other forms in this crystal.", "With one k-point, atoms that should be alike beside a deep defect in silicon can differ in their places and shifts, and the most shifted of them is the one given. This host has shown the same error.", "In our tests on a few gas molecules, the frozen core of this PAW file for P made P 2p shifts about 8% larger than all-electron ΔSCF's in PySCF."], "lines": [{"line": "P 2p", "atom": "P5", "which": "the P whose bonds the defect changes most, or one of several such, which is on or near a site of its own, 2.3 Å from the nearest part of the defect", "neighbours_in_r²SCAN": "1 W at 2.33 Å and 3 Ga at 2.36 Å", "Bader_charge_in_r²SCAN_e": -0.8, "against": "the line of P in the perfect crystal", "shift_eV": {"r²SCAN": -0.51, "HSE06": -0.54, "PBEsol": -0.46}, "agreement_between_methods": "The three methods agree on the sign. They span 0.08 eV, or 16% of their mean size.", "parts_in_r²SCAN_eV": {"initial_state": -0.53, "screening": 0.02}, "alignment_and_images_included_in_r²SCAN_eV": -0.2, "reference_sites_in_r²SCAN": [{"neighbours": "4 Ga at 2.36 Å", "Bader_charge_e": -0.8}]}, {"line": "Ga 2p", "atom": "Ga12", "which": "of the Ga at and around the defect, the one with the largest initial-state shift, which is on or near a site of its own, 3.9 Å from the nearest part of the defect", "neighbours_in_r²SCAN": "4 P at 2.36 to 2.37 Å", "Bader_charge_in_r²SCAN_e": 0.77, "against": "the line of Ga in the perfect crystal", "shift_eV": {"r²SCAN": -0.49, "HSE06": -0.48, "PBEsol": -0.47}, "agreement_between_methods": "The three methods agree on the sign. They span 0.02 eV, or 4% of their mean size.", "parts_in_r²SCAN_eV": {"initial_state": -0.36, "screening": -0.13}, "alignment_and_images_included_in_r²SCAN_eV": -0.19, "reference_sites_in_r²SCAN": [{"neighbours": "4 P at 2.36 Å", "Bader_charge_e": 0.8}]}], "structure_in_r²SCAN": {"shape": "One W lies on a 4-fold site of Ga, with 4 P at 2.32 to 2.33 Å.", "largest_force_eV_per_Å": 0.02, "triplet_above_the_closed_shell_at_this_structure_and_k_point_eV": 0.58, "nearest_and_most_shifted_atoms": {"columns": "atom, x, y and z (Å from the defect's middle), Bader charge (e), and initial-state shift (eV; Ga 2p and P 2p) from its own site in the perfect crystal, or for one of the defect's own atoms from its reference. The initial-state shifts of Ga are rough here, with the d shell frozen, which has moved them by up to 0.6 eV, or more than their size", "rows": ["W1 0.000 0.000 0.000 +0.84 –", "P2 1.346 1.334 1.346 -0.79 -0.52", "P3 -1.334 -1.346 1.346 -0.79 -0.52", "P4 1.345 -1.347 -1.335 -0.79 -0.52", "P5 -1.346 1.344 -1.344 -0.80 -0.53", "Ga6 -0.006 2.720 -2.722 +0.77 -0.37", "Ga7 -2.722 0.004 -2.722 +0.77 -0.36", "Ga8 -2.723 2.721 -0.005 +0.77 -0.37", "Ga9 2.728 2.717 0.017 +0.77 -0.38", "Ga10 0.017 2.717 2.729 +0.77 -0.38", "Ga11 -2.718 -0.019 2.728 +0.77 -0.38", "Ga12 2.728 -0.019 -2.718 +0.77 -0.39", "Ga13 -2.718 -2.729 0.018 +0.77 -0.38", "Ga14 0.017 -2.730 -2.718 +0.77 -0.38", "Ga15 2.728 0.007 2.729 +0.77 -0.37", "Ga16 2.728 -2.729 -0.008 +0.77 -0.37"]}, "primitive_cell_Å": ["2.7260 -2.7260 0.0000", "-2.7260 0.0000 -2.7260", "2.7260 2.7260 0.0000"], "supercell_matrix": [[-3, -6, -3], [-3, 0, 3], [-3, 0, -3]], "nearest_image_Å": 16.4}, "run_times": ["r²SCAN relaxation in VASP, with core levels and a triplet's single point (216 atoms): 1,772 s on 16 vCPUs (Intel Xeon).", "r²SCAN relaxation of the perfect cell in VASP, with core levels (216 atoms): 505 s on 16 vCPUs (AMD EPYC).", "r²SCAN single point in VASP, and its Bader charges in critic2, 2 runs (216 atoms): 666 to 823 s each on 16 vCPUs (AMD EPYC).", "r²SCAN single points without a core hole and with each, in VASP, from a semilocal warm-up, 4 runs (216 atoms): 860 to 2,094 s each on 16 vCPUs (AMD EPYC, Intel Xeon).", "HSE06 single point without a core hole, in VASP, from a semilocal warm-up, 4 runs (216 atoms): 2,041 to 2,456 s each on 16 vCPUs (AMD EPYC, Intel Xeon).", "HSE06 single point with a core hole, in VASP, from a semilocal warm-up, 4 runs (216 atoms): 1,630 to 2,634 s each on 16 vCPUs (AMD EPYC, Intel Xeon).", "PBEsol single points without a core hole and with each, in VASP, from a semilocal warm-up, 4 runs (216 atoms): 366 to 668 s each on 16 vCPUs (AMD EPYC).", "PBEsol single point without a core hole, in VASP, from a semilocal warm-up (216 atoms): 176 s on 16 vCPUs (Intel Xeon)."]}